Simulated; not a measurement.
{"formula": "Rb2PdRh2S4", "space_group": "Fmmm", "property": "a calculation that gave no result", "of": {"calculation": "a fit to the energies of spin orders", "settings": {"transition": "Néel"}}, "method": {"name": "a fit to the energies of spin orders, for the crystal as relaxed in r²SCAN", "program": "The DFT code for the ground state"}, "notes": ["The remaining notes are on the crystal's structure and ground state.", "r²SCAN can choose the wrong magnetic order, or give one to a crystal that really has none."], "caution": "Some of these results are doubtful; see the notes after them.", "structure": {"cell": {"a": 6.006, "b": 10.578, "c": 13.76}, "sites": [["Rb", "8i", 0, 0, 0.3418], ["Pd", "4a", 0, 0, 0], ["Rh", "8e", 0.25, 0.25, 0], ["S", "16m", 0, 0.1666, 0.1133]], "relaxed_in": "r²SCAN", "starting_structure": "a calculated one from the Open Quantum Materials Database"}, "ground_state": {"method": "r²SCAN", "program": "dft", "energy_above_hull_meV_per_atom": 27, "magnetic_order": "antiferromagnetic"}, "notes_on_the_results": {"notes": ["Those differ slightly, which adds to the error of any difference between the runs, and can by itself fail a check.", "The calculation in r²SCAN gave no ordering temperature. The couplings were to be fitted to the energies of collinear orders. 14 runs were made, in cells of up to 18 atoms, of which 6 are left out, for moments that changed their sizes or directions. The k-meshes have 54 to 125 points. That leaves too few to fix the couplings, so there are no values. Spins that turn over or change size with their order don't follow a Heisenberg model.", "The remaining notes are on the crystal's structure and ground state.", "Calculated moments can open a gap as narrow as this crystal's in one that is really a metal, as r²SCAN's do in TaSe₂, though a real gap may also be wider.", "The ground state leaves out spin–orbit coupling, which is strong on Rh, and can change or remove the moments, and with them the order and any gap."]}, "run_times": {"this_calculation": ["r²SCAN single point, 10 runs (18 atoms, spin-polarised): from 7 s (75 k-points) to 49 s (60 k-points) on 16 vCPUs, summing to 3.8 min.", "r²SCAN single point, 6 runs (spin-polarised): from 33 s (9 atoms, 5×5×5 k-mesh) to 80 s (18 atoms, 54 k-points) on 4 vCPUs (Intel Xeon), summing to 5.5 min.", "r²SCAN single point (18 atoms, 54 k-points, spin-polarised): 3.5 min on 4 vCPUs (Intel Xeon).", "r²SCAN single point (18 atoms, 75 k-points, spin-polarised): 26 s on 16 vCPUs (AMD EPYC).", "Together these used 1.7 vCPU-hours."]}}